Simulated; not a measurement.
{"formula": "W2MoTe2Se4", "space_group": "P3m1", "property": "effective masses", "method": {"name": "r²SCAN+rVV10 without spin–orbit coupling or phonons, as the bare bands' conductivity masses, averaged over each edge's carriers at 300 K", "program": "The DFT code and BoltzTraP2 26.3.1", "known_error": "In our tests against HSE06 with spin–orbit coupling, r²SCAN's mean masses were 8% off for the electrons of 12 semiconductors and 13% off for the holes of nine, which were mostly too light."}, "notes": ["A carrier's mass is the harmonic mean over directions.", "The distance to the next band is the least at one k-point, among the states within 0.1 eV of the edge.", "Spin–orbit coupling on its heavy atoms can change the masses markedly.", "Values are capped at 50 mₑ. A heavier mass is only rough, and the interpolation's noise can make it far too light.", "The remaining notes are on the crystal's structure and ground state.", "The ground state's two gaps alone don't show whether spin–orbit coupling has inverted the bands.", "Without spin–orbit coupling, a narrow gap in r²SCAN+rVV10 of a compound of Sb, Te, Hg or Tl can be too wide as well as too narrow.", "With spin–orbit coupling a gap in r²SCAN+rVV10 is usually too narrow, unless the bands are inverted, so it needn't be nearer the real one than the gap without."], "caution": "The crystal's structure or ground state is in some doubt; see the notes after the results.", "structure": {"cell": {"a": 3.376, "c": 20.884}, "sites": [["W", "1a", 0, 0, 0], ["W", "1a", 0, 0, 0.3604], ["Mo", "1b", "1/3", "2/3", 0.6714], ["Te", "1b", "1/3", "2/3", 0.0893], ["Te", "1b", "1/3", "2/3", 0.9106], ["Se", "1a", 0, 0, 0.5932], ["Se", "1a", 0, 0, 0.7497], ["Se", "1b", "1/3", "2/3", 0.2819], ["Se", "1b", "1/3", "2/3", 0.4389]], "relaxed_in": "r²SCAN+rVV10", "starting_structure": "a calculated one from the Alexandria database"}, "values": {"electron_mass_mₑ": 0.74, "electron_masses_by_direction_mₑ": {"in the ab plane": 0.5, "along c": "over 50"}, "electron_density_of_states_mass_mₑ": 1.6, "effective_density_of_conduction_states_at_300_K_per_cm3": 4.9e+19, "conduction_bottom_at": "K", "distance_to_the_next_conduction_band_eV": 0.25, "hole_mass_mₑ": 0.88, "hole_masses_by_direction_mₑ": {"in the ab plane": 0.59, "along c": "over 50"}, "hole_density_of_states_mass_mₑ": 1.7, "effective_density_of_valence_states_at_300_K_per_cm3": 5.5e+19, "valence_top_at": "H", "distance_to_the_next_valence_band_eV": 0.63}, "ground_state": {"method": "r²SCAN+rVV10", "program": "dft", "energy_above_hull_meV_per_atom": 66, "magnetic_order": "none"}, "notes_on_the_results": {"notes": ["The conduction band comes within 0.02 eV of its bottom at H too.", "Electrons, whose edge lies at K: 0.50 mₑ in the ab plane and over 45000 along c, with a harmonic mean of 0.74. Their band comes within 0.02 eV of that edge at H, where the gap counts as direct. Their density-of-states mass, with all bands and valleys, is 1.56 mₑ. At the edge's own wavevector, the next band lies 0.25 eV higher. Among the states within 0.1 eV of the edge, that vertical distance is no smaller.", "Holes, whose edge lies at H: 0.59 mₑ in the ab plane and 900 along c, with a harmonic mean of 0.88. Their density-of-states mass, with all bands and valleys, is 1.69 mₑ. At the edge's own wavevector, the next band lies 0.63 eV lower. Among the states within 0.1 eV of the edge, that vertical distance is no smaller.", "The remaining notes are on the crystal's structure and ground state.", "Another structure of this formula, one from the Materials Project in space group P-6m2, lies 26 meV per atom below the crystal."]}, "run_times": {"this_property": ["r²SCAN+rVV10 single point with band energies, 2 runs (9 atoms, 144 k-points): 14 s (bands at 1 k-point) and 17 s (bands at 38 k-points) on 4 vCPUs (Intel Xeon).", "r²SCAN+rVV10 single point with band energies, 4 runs (9 atoms, 144 k-points): from 7 s (bands at 112 k-points) to 28 s (bands at 320 k-points) on 16 vCPUs (AMD EPYC), summing to 62 s.", "BoltzTraP2, band interpolation and Boltzmann transport (9 atoms, 4 bands, 226 irreducible k-points): 5 s on 4 vCPUs (Intel Xeon).", "Together these used 19 vCPU-minutes."]}}